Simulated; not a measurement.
{"formula": "BiGaO3", "space_group": "Pcca", "property": "Raman spectrum", "method": {"name": "harmonic modes at Γ, from force constants, Born charges and Raman tensors by perturbation theory in r²SCAN, with Placzek's formula for a powder's areas at 532 nm and 300 K, off resonance", "program": "The DFT code, with our own scripts for the modes, their symmetries and their areas", "known_error": "In our tests on 40 insulators, half of 110 measured Raman lines were met within 1.4%, and nine in ten within 7%; the line of largest area was the one that is measured strongest in 8 of 10 crystals (whose spectra we took from memory), and no efficiency was set against a measured one."}, "notes": ["Strongest means of largest area. Widths aren't calculated, and a narrow line may stand taller.", "Only a few kinds of bond are examined in naming a mode's motion, so it may also stretch others.", "The vibrations are calculated without spin–orbit coupling, which can shift them with such heavy atoms.", "The remaining notes are on the crystal's structure and ground state.", "The measured crystal that matches it was made under high pressure, and may be only metastable at normal pressure.", "With spin–orbit coupling a gap in r²SCAN is usually too narrow, so it needn't be nearer the real one than the gap without."], "caution": "Some of these results are doubtful; see the notes after them.", "values": {"lines_allowed_by_symmetry": 30, "strongest_line_cm-1": 124, "strongest_line_percent_of_area": 45, "strongest_line_efficiency_1e-9_per_cm_per_sr": 450, "total_efficiency_1e-9_per_cm_per_sr": 1000, "lines": [{"frequency_cm-1": 39, "symmetry": "B3g", "area_percent_of_strongest": null, "kinetic_energy_and_motion": "O 45%, Bi 29%, Ga 26%"}, {"frequency_cm-1": 69, "symmetry": "B3g", "area_percent_of_strongest": 1, "kinetic_energy_and_motion": "Bi 67%, Ga 20%"}, {"frequency_cm-1": 74, "symmetry": "B2g", "area_percent_of_strongest": "<1", "kinetic_energy_and_motion": "Bi 99%"}, {"frequency_cm-1": 108, "symmetry": "B1g", "area_percent_of_strongest": "<1", "kinetic_energy_and_motion": "Ga 45%, Bi 44%"}, {"frequency_cm-1": 112, "symmetry": "B3g", "area_percent_of_strongest": 20, "kinetic_energy_and_motion": "O 72%, Ga 21%"}, {"frequency_cm-1": 123, "symmetry": "B3g", "area_percent_of_strongest": 8, "kinetic_energy_and_motion": "Bi 86%"}, {"frequency_cm-1": 124, "symmetry": "Ag", "area_percent_of_strongest": 100, "kinetic_energy_and_motion": "Bi 79%, Ga 16%"}, {"frequency_cm-1": 128, "symmetry": "B2g", "area_percent_of_strongest": 8, "kinetic_energy_and_motion": "Bi 87%"}, {"frequency_cm-1": 166, "symmetry": "B2g", "area_percent_of_strongest": "<1", "kinetic_energy_and_motion": "O 51%, Ga 46%"}, {"frequency_cm-1": 178, "symmetry": "B1g", "area_percent_of_strongest": 2, "kinetic_energy_and_motion": "Bi 54%, Ga 32%"}, {"frequency_cm-1": 201, "symmetry": "B2g", "area_percent_of_strongest": 2, "kinetic_energy_and_motion": "O 72%, Ga 26%"}, {"frequency_cm-1": 220, "symmetry": "Ag", "area_percent_of_strongest": 18, "kinetic_energy_and_motion": "Ga 44%, O 38%, Bi 18%"}, {"frequency_cm-1": 227, "symmetry": "B3g", "area_percent_of_strongest": 1, "kinetic_energy_and_motion": "O 69%, Ga 28%"}, {"frequency_cm-1": 239, "symmetry": "B3g", "area_percent_of_strongest": 3, "kinetic_energy_and_motion": "Ga 76%, O 17%"}, {"frequency_cm-1": 255, "symmetry": "B1g", "area_percent_of_strongest": "<1", "kinetic_energy_and_motion": "O 97%"}, {"frequency_cm-1": 272, "symmetry": "B2g", "area_percent_of_strongest": 2, "kinetic_energy_and_motion": "Ga 71%, O 20%"}, {"frequency_cm-1": 291, "symmetry": "Ag", "area_percent_of_strongest": 23, "kinetic_energy_and_motion": "O 88%"}, {"frequency_cm-1": 357, "symmetry": "Ag", "area_percent_of_strongest": 7, "kinetic_energy_and_motion": "O 74%, Ga 26%"}, {"frequency_cm-1": 367, "symmetry": "B1g", "area_percent_of_strongest": "<1", "kinetic_energy_and_motion": "O 90%"}, {"frequency_cm-1": 388, "symmetry": "B2g", "area_percent_of_strongest": 5, "kinetic_energy_and_motion": "O 72%, Ga 28%"}, {"frequency_cm-1": 416, "symmetry": "B3g", "area_percent_of_strongest": "<1", "kinetic_energy_and_motion": "O 94%"}, {"frequency_cm-1": 421, "symmetry": "B2g", "area_percent_of_strongest": "<1", "kinetic_energy_and_motion": "O 87%"}, {"frequency_cm-1": 435, "symmetry": "B1g", "area_percent_of_strongest": "<1", "kinetic_energy_and_motion": "O 100%"}, {"frequency_cm-1": 450, "symmetry": "Ag", "area_percent_of_strongest": 1, "kinetic_energy_and_motion": "O 99%"}, {"frequency_cm-1": 640, "symmetry": "B3g", "area_percent_of_strongest": "<1", "kinetic_energy_and_motion": "O 89%; stretches Ga–O"}, {"frequency_cm-1": 644, "symmetry": "B1g", "area_percent_of_strongest": 3, "kinetic_energy_and_motion": "O 91%; stretches Ga–O"}, {"frequency_cm-1": 646, "symmetry": "B2g", "area_percent_of_strongest": "<1", "kinetic_energy_and_motion": "O 91%; stretches Ga–O"}, {"frequency_cm-1": 651, "symmetry": "B3g", "area_percent_of_strongest": "<1", "kinetic_energy_and_motion": "O 92%; stretches Ga–O"}, {"frequency_cm-1": 675, "symmetry": "Ag", "area_percent_of_strongest": 16, "kinetic_energy_and_motion": "O 97%; stretches Ga–O"}, {"frequency_cm-1": 738, "symmetry": "B1g", "area_percent_of_strongest": "<1", "kinetic_energy_and_motion": "O 98%; stretches Ga–O"}], "optical_modes_by_where_symmetry_allows_them": {"Raman": "6Ag + 7B1g + 8B2g + 9B3g", "infrared": "6B1u + 7B2u + 8B3u", "neither Raman nor infrared": "6Au"}, "mean_electronic_permittivity": 4.77}, "structure": {"cell": {"a": 5.433, "b": 5.14, "c": 9.969}, "sites": [["Bi", "4d", 0.25, 0, 0.1106], ["Ga", "4e", 0.25, 0.5, 0.3573], ["O", "4c", 0, 0.3624, 0.25], ["O", "8f", 0.0973, 0.2311, 0.9479]], "relaxed_in": "r²SCAN", "starting_structure": "a measured one from the Crystallography Open Database"}, "ground_state": {"method": "r²SCAN", "program": "dft", "energy_above_hull_meV_per_atom": 16, "magnetic_order": "none"}, "notes_on_the_results": {"notes": ["Its lines under 50 cm⁻¹ aren't counted among the strongest, in the shares or in the efficiencies. They lie close to the laser's own line, and their areas go nearly as the inverse square of an unsure frequency. As calculated, and in percent of the strongest line above 50 cm⁻¹, the area is 374 at 39 cm⁻¹.", "In the vibration at 124 cm⁻¹, with the largest move of an atom taken as 0.1 Å, the first-order changes of length include 0.00 to +0.03 Å for Ga–O (1.85 to 1.87 Å long, and changing most at 1.87) and +0.02 to +0.04 Å for Bi–O (2.17 to 2.30 Å long, and changing most at 2.17).", "With a least direct gap of only 2.47 eV in r²SCAN, the Raman strengths are rough, and in our test a gap of 1.2 eV gave ZnO the wrong strongest line. They grow fast as a gap narrows, so any error in the gap shows in them, and a laser of 2.33 eV that is near the real gap, or above it, gives other strengths, by resonance.", "The polar mode at 20 cm⁻¹ is so soft that a small error in the forces would move it far.", "In its harmonic spectrum, by frozen waves, a mode at Γ or on the zone's boundary is too soft, beside the calculation's noise, to be sure of its frequency or that it's real.", "The remaining notes are on the crystal's structure and ground state.", "Only estimates put some other structures of this formula higher, so one may still be lower. They rest partly on a stored DFT result in the DFT code's r²SCAN+rVV10, shifted by a fit to the scale of the DFT code's r²SCAN, and partly on a structure that a learned potential relaxed, and DFT didn't.", "Without spin–orbit coupling, a wide gap in r²SCAN of an oxide of Bi is typically within about 10% of the measured edge of absorption."]}, "run_times": {"this_property": ["r²SCAN DFPT Γ-point phonons, permittivity and Born charges with their ground state (20 atoms, 72 k-points, further k-points of its own for the field's response): 4.6 min on 4 vCPUs (Intel Xeon 6975P-C).", "r²SCAN DFPT Γ-point phonons with their ground state (20 atoms, 216 k-points): 2.4 min on 16 vCPUs (Intel Xeon).", "r²SCAN DFPT Raman tensors and χ⁽²⁾ with their ground state (20 atoms, 75 k-points, further k-points of its own for the field's response): 1.7 min on 16 vCPUs (AMD EPYC).", "Together these used 84 vCPU-minutes."]}}